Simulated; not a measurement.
{"formula": "Tc2H", "space_group": "P-3m1", "property": "relaxed structure and formation energy", "method": {"name": "r²SCAN", "program": "dft", "known_error": "On compounds other than oxides and halides in our tests, it missed measured formation enthalpies by 0.06 eV per atom and volumes by 1.6% on average. Its competing phases and elements may have used any of our builds. Put on one zero, their energies agreed within 0.13 meV per atom in nine of ten, but about one magnetic run in fifty ended in another state."}, "notes": ["A learned potential took the relaxation's first steps, and DFT finished it. No distortion of lower symmetry was looked for, except any that an order of spins or orbitals brings, so the crystal may be unstable against one.", "The hull is built from a list of measured and predicted phases of these elements, in the same method. Most of those were relaxed by a learned potential and then loosely by DFT, which in a few left the potential's cell as it was.", "In our tests the cohesive energies of 22 transition metals missed by 0.4 eV per atom on average, and a compound carries its elements' errors in proportion.", "The density takes Tc's mass number as 98.", "The states at the Fermi level are averaged over about 0.1 eV.", "The formation energy leaves out zero-point energy, which matters with so much hydrogen.", "The formation energy is relative to hcp Tc and H₂ molecules.", "Technetium has no stable isotope, so this crystal is radioactive."], "values": {"formation_energy_eV_per_atom": -0.092, "energy_above_hull_meV_per_atom": 0, "cohesive_energy_eV_per_atom": 5.04, "band_gap_eV": 0.0, "states_at_fermi_level_per_eV_per_atom": 0.52, "unenhanced_sommerfeld_coefficient_mJ_per_K2_per_mol_of_atoms": 1.22, "density_g_per_cm3": 10.81, "volume_Å3_per_atom": 10.08, "magnetic_order": "none", "dimensions_of_bonding": 3, "is_polar": false, "nearest_neighbours_Å": {"Tc–H": 2.0}, "neighbours": {"Tc": "3 H at 2.00 Å and 12 Tc (3 at 2.65, 6 at 2.80 and 3 at 2.85 Å)", "H": "6 Tc at 2.00 Å [HTc₆ octahedron]"}, "lowest_mixture_of_other_formulas": [{"formula": "Tc4H3", "space_group": "P2/m", "share_of_atoms": 0.583, "formation_energy_eV_per_atom": -0.088, "structure_is_from": "our own calculations"}, {"formula": "Tc4H", "space_group": "P2/m", "share_of_atoms": 0.417, "formation_energy_eV_per_atom": -0.056, "structure_is_from": "our own calculations"}], "energy_above_that_mixture_meV_per_atom": -17}, "structure": {"cell": {"a": 2.803, "c": 4.441}, "sites": [["Tc", "2d", "1/3", "2/3", 0.2644], ["H", "1a", 0, 0, 0]], "relaxed_in": "r²SCAN", "before_relaxation": {"source": "a calculated one, made by putting other elements into a structure from the Materials Project or the Crystallography Open Database and relaxing it with the learned potential PET-OMat", "space_group": "P-3m1", "cell": {"a": 2.819, "c": 4.441}, "sites": [["Tc", "2d", "1/3", "2/3", 0.2638], ["H", "1a", 0, 0, 0]]}}, "notes_on_the_results": {"notes": ["Through its 3 H, Tc shares edges with 3 Tc, and corners with 9 Tc (Tc–H–Tc 89 to 180°).", "Another structure of this formula, one from Alexandria in space group Pnnm, lies 17 meV per atom above the crystal.", "The relaxed crystal is itself among the listed phases, one from our own calculations.", "No lower state came from starting with parallel spins."]}, "run_times": {"relaxation_and_ground_state": ["r²SCAN single point, 4 runs (3 atoms): from 2 s (320 k-points, spin-polarised) to 5 s (1,176 k-points, spin-polarised, light settings) on 4 vCPUs, summing to 13 s.", "r²SCAN relaxation (3 atoms, 1,521 k-points, 7 steps): 9 s on 4 vCPUs (Intel Xeon).", "r²SCAN relaxation (3 atoms, 8,640 k-points, 6 steps): 34 s on 16 vCPUs (Intel Xeon).", "r²SCAN single point with band energies (3 atoms, 1,728 k-points, bands at 787 k-points): 5 s on 4 vCPUs (AMD EPYC).", "Together these used 11 vCPU-minutes."]}}